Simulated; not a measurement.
{"formula": "CaSbF5", "space_group": "Cc", "property": "orbital make-up of the electronic states", "method": {"name": "r²SCAN, with Löwdin's projections of the states", "program": "our DFT code", "known_error": "In our tests on 61 crystals, our DFT code and VASP agreed within 0.05 eV on a centre and 1 point on a share nine times in ten, but another choice of orbitals often changes a share by 10 to 60% of itself, and typically moves a centre by 0.1 eV, or by 0.3 for an early metal's d and 0.7 for a metal's p."}, "notes": ["Our DFT code projects the states on free atoms' orbitals, made orthogonal by Löwdin's method, and our own script averages over energy, so counts and shares are approximate.", "A shell's centre is the mean energy of the middle 80% of its filled states, over all its element's atoms, and its marks are the means around their 10% and 90% points. Its count includes its share of the bonds, so a formally empty shell has one too.", "What a shell has below the lowest energy that is counted, as in the 2s bands of N, O and F, is left out, so its count can be short.", "Energies are from the valence-band top, and states are counted down to −12 eV, or −17 for Sb 5s. A shell may have gaps between its marks, so its centre is a mean and needn't be a level. Weight in a distant band can pull a mark far out, and the centre too.", "The shares of the highest filled and the lowest empty state are means over any states that are degenerate with them. Those within 0.3 eV can differ, since a flatter band nearby can outweigh that state.", "The rest of the states lies in shells that aren't named, such as most elements' outer s, or in no orbital, as between the atoms. Most metals' empty p shells aren't projected on, so their neighbours' counts and shares take in part of that weight.", "The empty d shell of Ca is projected on for the shares, and not for the counts.", "The d shell of Ca is wide enough to take in part of the neighbours' states, so its weight in the filled states can be too high.", "These states are calculated without spin–orbit coupling, which would split Sb 5p.", "The remaining notes are on the crystal's structure and ground state.", "The gap of a halide in r²SCAN is typically 25 to 35% too narrow, by our tests."], "structure": {"cell": {"a": 8.475, "b": 6.853, "c": 8.443, "beta": 108.55}, "sites": [["Ca", "4a", 0, 0.004, 0], ["Sb", "4a", 0.013, 0.4553, 0.7748], ["F", "4a", 0.0238, 0.1218, 0.7555], ["F", "4a", 0.2315, 0.4983, 0.9798], ["F", "4a", 0.2615, 0.0775, 0.1513], ["F", "4a", 0.4439, 0.1604, 0.4586], ["F", "4a", 0.4496, 0.2149, 0.8578]], "relaxed_in": "r²SCAN", "starting_structure": "a calculated one from the Materials Project"}, "values": {"filled_shells": {"Sb 5s": {"electrons_per_atom": 1.7, "centre_eV": -4.95, "lower_mark_eV": -8.4, "upper_mark_eV": -0.1}, "Sb 5p": {"electrons_per_atom": 1.1, "centre_eV": -3.96, "lower_mark_eV": -5.2, "upper_mark_eV": -0.2}, "F 2p": {"electrons_per_atom": 5.7, "centre_eV": -3.33, "lower_mark_eV": -5.2, "upper_mark_eV": -2.2}}, "shares_within_0.3_eV_of_the_valence_band_top_percent": {"F 2p": 51, "Sb 5s": 33, "Sb 5p": 13, "Ca 3d": 1, "the rest": 2}, "shares_within_0.3_eV_of_the_conduction_band_bottom_percent": {"Sb 5p": 59, "F 2p": 11, "Ca 3d": 5, "Sb 5s": 1, "the rest": 24}, "shares_of_the_highest_filled_state_percent": {"F 2p": 50, "Sb 5s": 35, "Sb 5p": 13, "Ca 3d": 1, "the rest": 2}, "shares_of_the_lowest_empty_state_percent": {"Sb 5p": 57, "F 2p": 10, "Ca 3d": 5, "the rest": 27}}, "ground_state": {"method": "r²SCAN", "program": "our DFT code", "energy_above_hull_meV_per_atom": 61, "magnetic_order": "none"}, "notes_on_the_results": {"notes": ["The remaining notes are on the crystal's structure and ground state.", "The crystal's relaxation began in space group P1 with 14 atoms in the primitive cell, and ended within 0.03 Å of the higher symmetry of space group Cc.", "Another structure of this formula, one from the Materials Project in space group Cmcm, lies 51 meV per atom below the crystal."]}, "run_times": {"this_property": ["Our DFT code, r²SCAN single point with density of states, 2 runs (14 atoms, 75 k-points, 847-point k-mesh for the density of states): 66 to 69 s each on 16 vCPUs (AMD EPYC).", "Of these, the runs added for the analysis of the shells (methods run: r²SCAN) used 18 vCPU-minutes.", "Of these, the runs added for the analysis of the band edges (methods run: r²SCAN) used 18 vCPU-minutes.", "A calculation may also rest on runs that weren't added for it."]}}